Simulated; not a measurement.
{"formula": "Cs3NaZn2F8", "space_group": "P-3m1", "property": "refractive index and optical absorption", "method": {"name": "r²SCAN by independent particles, moved to HSE06's gap, without excitons, local fields, phonons or spin–orbit coupling", "program": "dft", "known_error": "In our tests on 54 crystals with direct gaps over 1.2 eV, it missed the refractive index measured below the gap by 3% on average, while Abbe numbers were about a quarter too high, and absorption near the edge was often only half the measured."}, "notes": ["The onsets rest on HSE06's gap, which is too narrow in such halides, and leave out excitons, which lower a real edge and so take back part of that error. In our tests on five, that gap lay from 1.5 eV under the measured edge of absorption to 0.3 above it.", "The remaining notes are on the crystal's structure and ground state.", "The gap of a halide in r²SCAN is typically 25 to 35% too narrow, by our tests."], "values": {"refractive_index_at_long_wavelengths": 1.47, "electronic_permittivity": 2.15, "refractive_index_at_589_nm": 1.48, "refractive_index_at_589_nm_by_polarisation": {"across c": 1.47, "along c": 1.48}, "birefringence_at_long_wavelengths": 0.012, "birefringence_at_589_nm": 0.012, "abbe_number": 84, "onset_of_direct_absorption_at_1_per_μm_eV": 7.38, "onset_above_band_gap_eV": 0.02, "onset_of_direct_absorption_at_10_per_μm_eV": 8.57, "direct_absorption_at_589_nm_per_μm": 0, "efficiency_of_an_ideal_solar_cell_0.5_μm_thick_by_direct_absorption_percent": 0.0}, "structure": {"cell": {"a": 6.19, "c": 8.139}, "sites": [["Cs", "1a", 0, 0, 0], ["Cs", "2d", "1/3", "2/3", 0.3463], ["Na", "1b", 0, 0, 0.5], ["Zn", "2d", "1/3", "2/3", 0.7722], ["F", "2d", "1/3", "2/3", 0.0001], ["F", "6i", 0.1704, 0.8296, 0.6757]], "relaxed_in": "r²SCAN", "starting_structure": "a calculated one from the Alexandria database"}, "ground_state": {"method": "r²SCAN", "program": "dft", "energy_above_hull_meV_per_atom": 39, "magnetic_order": "none"}, "notes_on_the_results": {"notes": ["Every transition is moved up by 1.54 eV, which makes the least direct gap 7.36 eV, as in HSE06. That is also its band gap.", "The transition across r²SCAN's least direct gap, at Γ, is allowed: its Kane energy 2|p|²/m is 3.07 eV, as a mean over polarisations (2.8 across c and 3.7 along c). That is summed over the 3 transitions within about 0.03 eV of the lowest.", "Up to 14 eV, the mean ε₂, smoothed by 0.1 eV, has peaks of 1.4 at 9.1 eV and 2.3 at 12.5 eV."]}, "run_times": {"this_property": ["HSE06 single point with band energies (14 atoms, 18 k-points, bands at 2 k-points): 10 s on 16 vCPUs (AMD EPYC).", "r²SCAN single point with independent-particle optics (14 atoms, 100 k-points, 115 bands, k·p interpolation between the k-points): 20 s on 4 vCPUs (AMD EPYC).", "r²SCAN single point with independent-particle optics (14 atoms, 100 k-points, 1 k-point for the optics, 35 empty bands): 21 s on 4 vCPUs (Intel Xeon).", "Together these used 5.4 vCPU-minutes."]}}